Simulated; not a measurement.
{"formula": "KSnS3", "space_group": "P-1", "property": "effective masses", "method": {"name": "r²SCAN+rVV10 without spin–orbit coupling or phonons, as the bare bands' conductivity masses, averaged over each edge's carriers at 300 K", "program": "The DFT code and BoltzTraP2 26.3.1", "known_error": "In our tests against HSE06 with spin–orbit coupling, r²SCAN's mean masses were 8% off for the electrons of 12 semiconductors and 13% off for the holes of nine, which were mostly too light."}, "notes": ["A carrier's mass is the harmonic mean over directions.", "The distance to the next band is the least at one k-point, among the states within 0.1 eV of the edge.", "Coordinates of k are in the reciprocal axes of the conventional cell.", "The remaining notes are on the crystal's structure and ground state.", "The gap in r²SCAN+rVV10 is typically 20 to 30% too narrow, by our tests."], "values": {"electron_mass_mₑ": 0.75, "electron_masses_by_direction_mₑ": {"at 15° from c": 0.37, "at 20° from the normal to the bc plane": 1.3, "at 20° from b": 1.9}, "electron_density_of_states_mass_mₑ": 0.96, "effective_density_of_conduction_states_at_300_K_per_cm3": 2.4e+19, "conduction_bottom_at": "zone-boundary point k = (0, 0.5, 0)", "distance_to_the_next_conduction_band_eV": 0.64, "hole_mass_mₑ": 2.1, "hole_masses_by_direction_mₑ": {"at 2° from [111]": 0.85, "at 13° from [01−1]": 6.3, "at 16° from a": 14}, "hole_density_of_states_mass_mₑ": 3.4, "effective_density_of_valence_states_at_300_K_per_cm3": 1.6e+20, "valence_top_at": "zone-boundary point k = (0.5, −0.5, 0)", "distance_to_the_next_valence_band_eV": 0.4}, "structure": {"cell": {"a": 6.615, "b": 6.269, "c": 7.836, "alpha": 91.68, "beta": 117.06, "gamma": 111.08}, "sites": [["K", "2i", 0.2453, 0.1768, 0.3622], ["Sn", "2i", 0.2261, 0.5326, 0.9228], ["S", "2i", 0.1683, 0.6396, 0.6025], ["S", "2i", 0.248, 0.6817, 0.2245], ["S", "2i", 0.3132, 0.1886, 0.9467]], "relaxed_in": "r²SCAN+rVV10", "starting_structure": "a calculated one, made by putting other elements into a structure from the Materials Project or the Crystallography Open Database and relaxing it with the learned potential PET-OMat"}, "ground_state": {"method": "r²SCAN+rVV10", "program": "dft", "energy_above_hull_meV_per_atom": 22, "magnetic_order": "none"}, "run_times": {"this_property": ["r²SCAN+rVV10 single point with band energies, 5 runs (10 atoms, 48 k-points): from 5 s (bands at 106 k-points) to 16 s (bands at 282 k-points) on 16 vCPUs, summing to 47 s.", "BoltzTraP2, band interpolation and Boltzmann transport (10 atoms, 4 bands, 614 irreducible k-points): 6 s on 4 vCPUs (AMD EPYC).", "Together these used 13 vCPU-minutes."]}}